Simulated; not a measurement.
{"formula": "Rb2Cu2Cl5", "space_group": "Ima2", "property": "magnetic ground state among collinear orders", "method": {"name": "r²SCAN+rVV10", "program": "dft", "known_error": "On oxides and halides that come out as metals without a U in our tests, it told rightly whether a magnet has a net moment or is an antiferromagnet in 25 of 44, and gave moments to 32 of 38 that have no magnetic order. Its competing phases and elements may have used any of our builds. Put on one zero, their energies agreed within 0.13 meV per atom in nine of ten, but about one magnetic run in fifty ended in another state."}, "notes": ["The moments are spins alone, and a site's is that within a sphere whose radius is about 0.4 of its atom's shortest bond.", "A label such as Cu1 counts that element's sites, in the structure's order.", "r²SCAN binds monovalent Cu in halides too weakly against divalent Cu and the metal, by 0.3 to 0.5 eV for each Cu atom in our tests against measurement. So it makes the real CuCl, CuBr and CuI unstable, and halides with less Cu too stable.", "Without a U, r²SCAN+rVV10 can turn an insulating oxide or halide with moments into a metal.", "r²SCAN+rVV10 can give a metal moments that are too large, or that the real one lacks, and can choose the wrong order."], "caution": "Some of these results are doubtful; see the notes after them.", "structure": {"cell": {"a": 21.223, "b": 6.618, "c": 6.645}, "sites": [["Rb", "8c", 0.1108, 0.0016, 0], ["Cu", "4a", 0, 0, 0.5012], ["Cu", "4b", 0.25, 0.5808, 0.9628], ["Cl", "4b", 0.25, 0.6021, 0.6109], ["Cl", "8c", 0.0003, 0.7496, 0.7508], ["Cl", "8c", 0.1482, 0.0083, 0.5105]], "relaxed_in": "r²SCAN+rVV10", "starting_structure": "a calculated one from the Alexandria database"}, "values": {"magnetic_order": "ferromagnetic", "kind_of_order_is_decided_in_this_method": false, "net_moment_μB_per_formula_unit": 0.65, "magnetisation_T": 0.033, "site_moments_μB": {"Cu1": 0.05, "Cu2": 0.4, "Cl1": 0.06, "Cl3": 0.04}, "spin_polarisation_at_fermi_level_percent": -81, "list_of_orders": [{"order": "parallel spins", "energy_meV_per_magnetic_atom": 0}, {"order": "spins opposed in none of the Cu2–Cu2 pairs at 4.01 Å, none at 5.50 Å and all at 10.67 Å", "energy_meV_per_magnetic_atom": 0.5}, {"order": "spins opposed in none of the Cu2–Cu2 pairs at 4.01 Å, all at 5.50 Å and half at 10.67 Å", "energy_meV_per_magnetic_atom": 0.6}, {"order": "spins opposed in half of the Cu2–Cu2 pairs at 4.01 Å, half at 5.50 Å and all at 10.67 Å", "energy_meV_per_magnetic_atom": 12.6}, {"order": "spins opposed in all of the Cu2–Cu2 pairs at 4.01 Å, none at 5.50 Å and half at 10.67 Å", "energy_meV_per_magnetic_atom": 41}]}, "ground_state": {"method": "r²SCAN+rVV10", "program": "dft", "energy_above_hull_meV_per_atom": 10}, "notes_on_the_results": {"notes": ["By their coarse meshes of k-points, the list's energies can be several meV off.", "The polarisation is averaged over about 0.1 eV, and is negative since it favours the minority spin.", "The magnetic order is undecided, since the lowest states are too close to rank with confidence. One of them has a net moment of 0.1 μB per formula unit, and the values are for another.", "This is the lowest state found from 12 collinear starts. The list's distances and energies, per magnetic atom, are from rougher runs with fewer k-points, on the structure relaxed from parallel spins. With the full k-points, and relaxed only where that promised a gain, the best other state lies 0.2 meV per magnetic atom higher. The list leaves out further states, from +14.0 up. The atoms that count as magnetic here are half of the Cu."]}}